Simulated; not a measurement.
{"formula": "GaAl7N8", "space_group": "Cm", "property": "a dopant's or impurity's charge states, levels and formation energy", "of": {"defect": "Co on Ga's site"}, "series": ["Guests on Ga's site in GaAl7N8 (Cm)", "Co on Ga's site in different crystals"], "results": {"r²SCAN": {"method": {"name": "r²SCAN supercell at one k-point, searched from several starting structures in PBEsol, corrected for its size, and set against HSE06's band edges, with the energies of the states that are stable or nearly so from a larger supercell of 128 atoms", "program": "VASP 6.6.1 for the supercells and the alignment of the band edges, and our DFT code for the host's permittivities, gap in HSE06 and competing phases, with our own scripts for the search, the relaxations and the size correction", "known_error": "As it's run here, against 45 measured levels of 3d metals on a site (19 in Si or Ge), this method was 0.21 eV off on average, or 17% of the gap (101% at worst), and mostly too high, where guessing mid-gap is 24% off. Any that it didn't find in the gap (8) count as at its edge. That missed our pass mark, since it often mistook the change from one guest to another. As it's run here, 30 levels of 3d metals were 0.19 eV from measured ones on average, or 22% of their mean depth, and mostly too high. Any that it didn't find in the gap (1) count as at its edge. The tests of the method as it's run here weren't blind: the calculation, and our rules for which values count, were refined after results on those cases had been seen, though nothing was fitted to them. With earlier builds and no larger supercell, a blind test passed our mark on 28 levels of Ti to Cu, nearly all in tetrahedral semiconductors, whose depths were 0.18 eV from measured ones on average (21% of the mean depth), though both in gaps of over 3.5 eV were 0.8 eV too high. Formation energies were checked only for 8 interstitial 3d metals in Si, and were 0.43 eV (16%) from measured ones on average, and mostly too low.", "formation_energies": "They are VASP's, all lowered by 0.01 eV, which is our DFT code's difference from it on single points at a charge of −1, each with its own elements. That is because VASP's PAW files here are lighter."}, "values": {"host_band_gap_in_HSE06_eV": 5.23, "stable_charges": [2, 1, 0, -1], "transition_levels": [{"charges": "+2/+1", "above_valence_band_eV": 0.47, "below_conduction_band_eV": 4.76}, {"charges": "+1/0", "above_valence_band_eV": 1.12, "below_conduction_band_eV": 4.11}, {"charges": "0/-1", "above_valence_band_eV": 2.43, "below_conduction_band_eV": 2.8}], "formation_energy_with_fermi_level_at_valence_band_top_eV": {"+2": 1.01, "+1": 1.48, "0": 2.6, "-1": 5.03, "-2": 10.35}, "formation_energy_with_fermi_level_in_mid_gap_eV": 2.41, "growth_for_these_energies": {"favours_the_defect": "most", "chemical_potentials_from_elements_at_0_K_eV": {"Co": -0.14, "Ga": -0.27}, "in_equilibrium_with": ["N₂ gas at 1000 K and 1 bar", "solid CoGa from the Materials Project", "solid GaN from the Materials Project"]}, "unpaired_electrons": {"+2": 0, "+1": null, "0": 4, "-1": 3}, "capture_of_a_carrier": {"charge_before": 0, "captures": "electron", "zero_phonon_line_eV": 2.8, "relaxation_energy_eV": 0.57, "mean_phonon_energy_meV": 88, "huang_rhys_factor": 6.5, "classical_barrier_to_nonradiative_capture_eV": 2.15, "emission_peak_if_radiative_eV": 2.22, "emission_width_at_300_K_eV": 0.55}}, "bader_charges": {"method": "Bader's partition of r²SCAN's density in our DFT code, on VASP's structures and spins, in units of e. They are usually much smaller than formal charges.", "by_the_cell's_charge": {"+2": {"guest": 1.32, "atom_that_it_replaces": 1.65, "nearest_neighbours": [{"element": "N", "count": 4, "mean_charge": -1.86, "in_the_perfect_crystal": -2.29}]}, "+1": {"guest": 1.46, "atom_that_it_replaces": 1.65, "nearest_neighbours": [{"element": "N", "count": 4, "mean_charge": -2.08, "in_the_perfect_crystal": -2.29}]}, "0": {"guest": 1.34, "atom_that_it_replaces": 1.65, "nearest_neighbours": [{"element": "N", "count": 4, "mean_charge": -2.22, "in_the_perfect_crystal": -2.29}]}, "−1": {"guest": 1.07, "atom_that_it_replaces": 1.65, "nearest_neighbours": [{"element": "N", "count": 4, "mean_charge": -2.34, "in_the_perfect_crystal": -2.29}]}}}, "second_code": {"method": "Our DFT code repeated the stable states in r²SCAN as single points on VASP's structures and spins, with its own PAW files and its own energies of the elements. It then searched each for a lower electronic state, with the spin free and the atoms held. The structures, the band edges, any change in a larger supercell and any hydrogen-like estimate are taken from the first calculation, so those aren't checked.", "levels_above_valence_band": {"(+2/+1)": {"VASP_eV": 0.47, "dft_eV": 0.47, "difference_as_percent_of_the_gap": 0.0}, "(+1/0)": {"VASP_eV": 1.12, "dft_eV": 1.13, "difference_as_percent_of_the_gap": 0.3}, "(0/−1)": {"VASP_eV": 2.43, "dft_eV": 2.45, "difference_as_percent_of_the_gap": 0.3}}, "formation_energy_from_the_elements_in_mid_gap": {"VASP_eV": 2.55, "dft_eV": 2.54, "difference_as_percent": -0.4}, "search_by_charge": {"+2": "It found no state more than 0.05 eV lower.", "+1": "It found no state more than 0.05 eV lower.", "0": "It found no state more than 0.05 eV lower.", "−1": "It found no state more than 0.05 eV lower."}}}, "HSE06": {"method": {"name": "HSE06 supercell at one k-point, with the atoms relaxed from where r²SCAN left them after a search in PBEsol, and corrected for its size, with r²SCAN's changes of energy in a larger supercell of 128 atoms", "program": "Our DFT code, after the semilocal runs in VASP 6.6.1, with our own scripts for the search, the relaxations and the size correction", "known_error": "As it's run here, against 45 measured levels of 3d metals on a site (19 in Si or Ge), this method was 0.18 eV off on average, or 16% of the gap (101% at worst), where guessing mid-gap is 24% off. Any that it didn't find in the gap (7) count as at its edge. That missed our pass mark, since it often mistook the change from one guest to another. As it's run here, 30 levels of 3d metals were 0.18 eV from measured ones on average, or 21% of their mean depth. Any that it didn't find in the gap (5) count as at its edge. The tests of the method as it's run here weren't blind: the calculation, and our rules for which values count, were refined after results on those cases had been seen, though nothing was fitted to them."}, "values": {"host_band_gap_eV": 5.23, "stable_charges": [1, 0, -1], "transition_levels": [{"charges": "+1/0", "above_valence_band_eV": 0.5, "below_conduction_band_eV": 4.73}, {"charges": "0/-1", "above_valence_band_eV": 2.04, "below_conduction_band_eV": 3.19}], "capture_of_a_carrier": {"charge_before": 0, "captures": "electron", "zero_phonon_line_eV": 3.19, "relaxation_energy_eV": 0.64, "mean_phonon_energy_meV": 90, "huang_rhys_factor": 7.1, "classical_barrier_to_nonradiative_capture_eV": 2.55, "emission_peak_if_radiative_eV": 2.55, "emission_width_at_300_K_eV": 0.58}}}, "DD-RSH-CAM": {"method": {"name": "DD-RSH-CAM supercell at one k-point, with the atoms relaxed from where r²SCAN left them after a search in PBEsol, and also from where the other hybrid did, and corrected for its size, with r²SCAN's changes of energy in a larger supercell of 128 atoms", "program": "Our DFT code, after the semilocal runs in VASP 6.6.1, with our own scripts for the search, the relaxations and the size correction", "known_error": "As it's run here, against 42 measured levels of 3d metals on a site (19 in Si or Ge), this method was 0.23 eV off on average, or 19% of the gap (89% at worst), where guessing mid-gap is 24% off. Any that it didn't find in the gap (7) count as at its edge. That missed our pass mark, since it often mistook the change from one guest to another. It gave no value for 3 more. As it's run here, 27 levels of 3d metals were 0.44 eV from measured ones on average, or 51% of their mean depth. We count that as a miss. Any that it didn't find in the gap (7) count as at its edge. It gave no value for 3 more, which may be the harder ones. The tests of the method as it's run here weren't blind: the calculation, and our rules for which values count, were refined after results on those cases had been seen, though nothing was fitted to them."}, "values": {"host_band_gap_eV": 5.99, "stable_charges": [1, 0, -1], "transition_levels": [{"charges": "+1/0", "above_valence_band_eV": 0.46, "below_conduction_band_eV": 5.52}, {"charges": "0/-1", "above_valence_band_eV": 2.45, "below_conduction_band_eV": 3.54}], "capture_of_a_carrier": {"charge_before": 0, "captures": "electron", "zero_phonon_line_eV": 3.54, "relaxation_energy_eV": 0.75, "mean_phonon_energy_meV": 90, "huang_rhys_factor": 8.3, "classical_barrier_to_nonradiative_capture_eV": 2.59, "emission_peak_if_radiative_eV": 2.79, "emission_width_at_300_K_eV": 0.63}}}}, "agreement": "The functionals r²SCAN, HSE06 and DD-RSH-CAM agree that this defect can turn positive (a donor level) or negative (an acceptor level), but not on its charges: in r²SCAN it is stable at a charge of +2, +1, 0 and −1; in HSE06 and DD-RSH-CAM at +1, 0 and −1. A level counts here however deep it is, and needn't dope the crystal. Of the levels that can be compared, (+1/0) differs most: r²SCAN, HSE06 and DD-RSH-CAM put it 21%, 10% and 8% of the way up their gaps, and differ by 13% of the gap. These results aren't independent: the hybrids start from r²SCAN's structures and spins, or from each other's, and try no other charge, and r²SCAN takes HSE06's band edges.", "formation_energy_from_the_elements_in_mid_gap": {"about": "The guest comes from its element at 0 K, and any atom that it replaces returns to its own, so no compound limits their chemical potentials. The Fermi level is in the middle of HSE06's gap, and each method has its own lowest charge there. The elements have r²SCAN's structures and magnetic orders in each method, but for weak moments and moves worth under 0.05 eV, and any change that r²SCAN found in a larger supercell is added in each. Unless it's noted otherwise, the r²SCAN and rev-vdW-DF2 values are VASP's, shifted by our DFT code's difference from it on single points in r²SCAN. The HSE06 value comes from the same code and supercells as its levels, with no dispersion forces. The rev-vdW-DF2 value comes from single points in VASP on r²SCAN's structures and spins, at each charge within 0.5 eV of the lowest in r²SCAN. HSE06's and rev-vdW-DF2's formation energies haven't been checked against measurements. HSE06's value rests on elemental Co, and a hybrid is poorly suited to a magnetic metal.", "r²SCAN": {"program": "VASP, shifted towards our DFT code", "charge": -1, "energy_eV": 2.54}, "HSE06": {"program": "our DFT code", "charge": -1, "energy_eV": 1.51, "by_charge_with_fermi_level_at_valence_band_top_eV": {"+1": 1.59, "0": 2.08, "−1": 4.12}}, "rev-vdW-DF2": {"program": "VASP, shifted towards our DFT code", "charge": -1, "energy_eV": 3.04}, "agreement": {"on_the_sign": "they agree", "spread_eV": 1.53, "spread_as_percent_of_the_mean_size": 65}}, "explaining_quantities": {"about": "These are for the first supercell, and the charges that came out stable, except those whose energy is only an estimate. Each functional relaxes from the last one's structure, and stops once it's predicted to gain under 8 meV more (16 in r²SCAN, after its first step), so distances may be a few hundredths of an Å off its own minimum, or still the last one's. One k-point can split bonds that should be equal, by as much as 6% for a soft centre in a narrow gap, and so a splitting of that size doesn't show a real distortion. A guest's move off its site may be false too. Orbitals are Kohn–Sham ones at the supercell's one k-point, which misses the band edges, and count from that functional's own valence-band top with no correction for the cell's charge, so they aren't transition levels. The nearest atoms needn't all be bonded.", "host_band_edges_on_r²SCAN's_structure_with_the_mean_potentials_aligned": {"r²SCAN": {"valence_band_top_eV": 0.0, "conduction_band_bottom_eV": 4.48}, "HSE06": {"valence_band_top_eV": -0.63, "conduction_band_bottom_eV": 4.59}}, "host_static_permittivity_in_r²SCAN_principal_values": [8.0, 8.0, 9.3], "r²SCAN": {"moments_and_shares": "within VASP's atomic spheres", "nearest_atoms_of_the_replaced_atom_Å": {"N": [1.94, 1.94, 1.94, 1.95]}, "by_charge": {"+2": {"nearest_atoms_Å": {"N": [1.81, 1.81, 1.81, 1.82]}, "guest_off_its_site_Å": 0.01, "largest_move_of_a_host_atom_Å": 0.15, "the_cell's_moment_μB": 0, "highest_filled_orbital": {"eV": -0.26, "percent_on_the_guest": 11}, "lowest_empty_orbital": {"eV": 0.99, "percent_on_the_guest": 60}}, "+1": {"is_settled": false, "nearest_atoms_Å": {"N": [1.9, 1.9, 1.9, 1.91]}, "guest_off_its_site_Å": 0.01, "largest_move_of_a_host_atom_Å": 0.05, "the_cell's_moment_μB": 5, "moment_on_the_guest_μB": 3.04, "highest_filled_orbital": {"eV": -0.05, "percent_on_the_guest": 18}, "lowest_empty_orbital": {"eV": 0.84, "percent_on_the_guest": 78}}, "0": {"nearest_atoms_Å": {"N": [1.94, 1.94, 1.95, 1.96]}, "guest_off_its_site_Å": 0.01, "largest_move_of_a_host_atom_Å": 0.03, "the_cell's_moment_μB": 4, "moment_on_the_guest_μB": 2.85, "highest_filled_orbital": {"eV": 0.73, "percent_on_the_guest": 79}, "lowest_empty_orbital": {"eV": 1.57, "percent_on_the_guest": 86}}, "-1": {"nearest_atoms_Å": {"N": [2.01, 2.01, 2.01, 2.02]}, "guest_off_its_site_Å": 0.02, "largest_move_of_a_host_atom_Å": 0.08, "the_cell's_moment_μB": 3, "moment_on_the_guest_μB": 2.48, "highest_filled_orbital": {"eV": 1.88, "percent_on_the_guest": 89}, "lowest_empty_orbital": {"eV": 4.13, "percent_on_the_guest": 87}}}}, "HSE06": {"moments_and_shares": "Hirshfeld's and Voronoi's, in our DFT code", "nearest_atoms_of_the_replaced_atom_Å": {"N": [1.93, 1.93, 1.94, 1.95]}, "by_charge": {"+1": {"nearest_atoms_Å": {"N": [1.89, 1.89, 1.89, 1.9]}, "guest_off_its_site_Å": 0.01, "largest_move_of_a_host_atom_Å": 0.06, "the_cell's_moment_μB": 5, "moment_on_the_guest_μB": 3.18, "highest_filled_orbital": {"eV": -0.18, "percent_on_the_guest": 3}, "lowest_empty_orbital": {"eV": 2.25, "percent_on_the_guest": 74}}, "0": {"nearest_atoms_Å": {"N": [1.93, 1.93, 1.94, 1.96]}, "guest_off_its_site_Å": 0.02, "largest_move_of_a_host_atom_Å": 0.02, "the_cell's_moment_μB": 4, "moment_on_the_guest_μB": 3.0, "highest_filled_orbital": {"eV": 0.11, "percent_on_the_guest": 11}, "lowest_empty_orbital": {"eV": 3.15, "percent_on_the_guest": 80}}, "-1": {"nearest_atoms_Å": {"N": [2.01, 2.01, 2.02, 2.03]}, "guest_off_its_site_Å": 0.01, "largest_move_of_a_host_atom_Å": 0.08, "the_cell's_moment_μB": 3, "moment_on_the_guest_μB": 2.58, "highest_filled_orbital": {"eV": 0.82, "percent_on_the_guest": 70}, "lowest_empty_orbital": {"eV": 5.59, "percent_on_the_guest": 61}}}}, "DD-RSH-CAM": {"moments_and_shares": "Hirshfeld's and Voronoi's, in our DFT code", "nearest_atoms_of_the_replaced_atom_Å": {"N": [1.93, 1.93, 1.94, 1.95]}, "by_charge": {"+1": {"nearest_atoms_Å": {"N": [1.88, 1.89, 1.89, 1.91]}, "guest_off_its_site_Å": 0.02, "largest_move_of_a_host_atom_Å": 0.06, "the_cell's_moment_μB": 5, "moment_on_the_guest_μB": 3.43, "highest_filled_orbital": {"eV": -0.24, "percent_on_the_guest": 0}, "lowest_empty_orbital": {"eV": 3.42, "percent_on_the_guest": 46}}, "0": {"nearest_atoms_Å": {"N": [1.93, 1.93, 1.94, 1.97]}, "guest_off_its_site_Å": 0.03, "largest_move_of_a_host_atom_Å": 0.02, "the_cell's_moment_μB": 4, "moment_on_the_guest_μB": 3.3, "highest_filled_orbital": {"eV": -0.07, "percent_on_the_guest": 3}, "lowest_empty_orbital": {"eV": 4.85, "percent_on_the_guest": 64}}, "-1": {"nearest_atoms_Å": {"N": [2.03, 2.03, 2.04, 2.05]}, "guest_off_its_site_Å": 0.0, "largest_move_of_a_host_atom_Å": 0.1, "the_cell's_moment_μB": 3, "moment_on_the_guest_μB": 2.74, "highest_filled_orbital": {"eV": 0.45, "percent_on_the_guest": 11}, "lowest_empty_orbital": {"eV": 7.15, "percent_on_the_guest": 1}}}}}, "structure": {"host": {"relaxed_in": "r²SCAN", "relaxed_by": "our DFT code", "cell": {"a": 10.019, "b": 6.231, "c": 7.364, "beta": 132.87}, "sites": [["Ga", "2a", 0, 0, 0], ["Al", "2a", 0.0854, 0, 0.6667], ["Al", "2a", 0.5012, 0, 0.0005], ["Al", "2a", 0.5827, 0, 0.666], ["Al", "4b", 0.2511, 0.2502, 0.5008], ["Al", "4b", 0.3348, 0.2494, 0.1681], ["N", "2a", 0.3109, 0, 0.0007], ["N", "2a", 0.3929, 0, 0.6667], ["N", "2a", 0.8052, 0, 1], ["N", "2a", 0.8928, 0, 0.6602], ["N", "4b", 0.0613, 0.2506, 0.5008], ["N", "4b", 0.1471, 0.2548, 0.1709]], "starting_structure": "an ordered model of a disordered alloy, made by putting other elements into a structure from the Materials Project or the Crystallography Open Database and relaxing it with the learned potential PET-OMat"}, "defect_in_r²SCAN": {"supercell_vectors_Å": [[-5.009, -6.231, -5.396], [5.009, -6.231, 5.396], [-5.01, -6.231, 5.398]], "the_16_nearest_atoms_from_the_guest_by_charge_Å": {"+2": [["N", 0.58, 0.0, -1.71], ["N", 0.57, -1.49, 0.86], ["N", 0.57, 1.49, 0.86], ["N", -1.82, 0.0, 0.0], ["Al", -2.49, -1.6, 0.93], ["Al", -2.49, 1.6, 0.93], ["Al", 2.55, 1.54, 0.89], ["Al", -2.5, 0.0, -1.85], ["Al", 2.55, -1.54, 0.89], ["Al", 2.57, 0.0, -1.78], ["Al", -0.03, -1.6, -2.69], ["N", 3.13, 0.0, 0.0], ["Al", -0.03, 1.6, -2.69], ["Al", -0.03, -1.53, 2.74], ["Al", -0.03, 1.54, 2.74], ["Al", -0.03, -3.14, -0.04]], "+1, not settled": [["N", 0.61, 0.0, -1.8], ["N", 0.6, 1.56, 0.9], ["N", 0.6, -1.56, 0.9], ["N", -1.91, 0.0, 0.0], ["Al", -2.49, 1.58, 0.92], ["Al", -2.5, -1.59, 0.92], ["Al", 2.53, -1.55, 0.9], ["Al", -2.51, 0.0, -1.83], ["Al", 2.53, 1.55, 0.9], ["Al", 2.55, 0.0, -1.79], ["N", 3.12, 0.0, 0.0], ["Al", -0.01, 1.58, -2.7], ["Al", -0.01, -1.58, -2.7], ["Al", 0.0, 3.13, -0.01], ["Al", -0.01, 1.55, 2.72], ["Al", 0.0, -3.14, -0.02]], "0": [["N", 0.58, -1.6, 0.93], ["N", 0.62, 1.61, 0.9], ["N", 0.63, 0.03, -1.84], ["N", -1.96, -0.01, 0.01], ["Al", 2.49, -1.55, 0.9], ["Al", -2.49, 1.56, 0.91], ["Al", -2.5, 0.0, -1.8], ["Al", 2.51, 1.56, 0.9], ["Al", -2.51, -1.57, 0.91], ["Al", 0.0, -1.54, -2.69], ["Al", 2.53, 0.0, -1.8], ["Al", 0.0, 1.56, 2.69], ["N", 3.11, 0.0, 0.0], ["Al", 0.0, -3.12, -0.01], ["Al", -0.01, 1.57, -2.7], ["Al", -0.01, -1.55, 2.72]], "-1": [["N", 0.65, 1.64, 0.96], ["N", 0.65, -1.64, 0.96], ["N", 0.67, 0.0, -1.9], ["N", -2.02, 0.0, 0.0], ["Al", -2.47, -1.55, 0.9], ["Al", -2.47, 1.55, 0.9], ["Al", -2.48, 0.0, -1.79], ["Al", 2.51, 1.55, 0.91], ["Al", 2.51, -1.55, 0.91], ["Al", 0.03, -1.54, -2.69], ["Al", 0.03, 1.54, -2.69], ["Al", 2.53, 0.0, -1.8], ["Al", 0.04, 3.11, 0.01], ["Al", 0.04, -3.11, 0.01], ["Al", 0.03, -1.56, 2.7], ["Al", 0.03, 1.57, 2.7]]}}}, "notes": {"on all the methods": ["Charges from +2 to −4 were calculated, in a supercell of 64 atoms whose images lie 9.6 Å apart. There, at one mean-value k-point, away from Γ, VASP relaxed 67 defect structures with PBEsol, and then, with r²SCAN, the best at each charge that the defect held. A relaxation stops, often at its first step in the second functional, once it is predicted to gain under 4 meV more in the first or 8 meV in the second (16 after its first step), and that gain is counted. One that runs out of steps may have up to 50 meV left. The size correction (after Kumagai and Oba) uses a static permittivity of 8.0 to 9.3 by axis. Of the structures in PBEsol, 20 began from random distortions, at charges of +2, +1, 0, −1 and −2. Where PBEsol left other forms near the best there, the lowest few were relaxed in r²SCAN too. Last, three in PBEsol began from the best structure of a nearby charge. That stage found no clearly lower state that is counted.", "An electron that might trap itself beside it wasn't sought.", "Only the nearest neighbours are listed, so longer bonds may be left out.", "Every value leaves out spin–orbit coupling, which in r²SCAN hardly changes the host's gap.", "The host was relaxed with its symmetry kept. On a coarser k-mesh that both codes took, VASP's gap with the supercell's PAW files differs from our DFT code's in HSE06 by −0.008 eV (−0.2%), and in DD-RSH-CAM by −0.045 eV (−0.7%). The conduction-band bottom is set by our DFT code's gap, so depths below it from VASP's cells would change by as much against VASP's own.", "DD-RSH-CAM's share of exact exchange comes from the electronic permittivity in r²SCAN, and wasn't made self-consistent. Fitted to the screening in the random-phase approximation on r²SCAN's bands, its inverse range is 1.44 Å⁻¹.", "The search can still miss a lower structure. In 91 settled defects of a random sample, twelve further random starting structures at each charge that they held lowered the least energy at some Fermi level by over 0.1 eV in 11, in r²SCAN's first supercell. The median of those falls was 0.4 eV (17% of the gap), and the largest 1.9 eV. Counting unstable charges too, 27 of 424 states fell by over 0.1 eV. This record's values include no such further random structures.", "To scale any error here, 0.1 eV is 1.9% of this crystal's gap in HSE06. The tests and other runs of ours that the methods' notes cite mostly used earlier builds of the programs."], "on r²SCAN": ["Aligned by the mean electrostatic potential, HSE06's valence-band top lies 0.63 eV below r²SCAN's, and its conduction-band bottom 0.11 eV above r²SCAN's, whose gap is 4.48 eV with the supercell's settings. Unless it is said below, a deep level stays put while those edges move, so its depth changes by that edge's shift.", "With r²SCAN, VASP also relaxed the states that are stable or nearly so in a larger supercell, of 128 atoms whose images lie 11.8 Å apart, and corrected them likewise. That changed their energies by +0.08 eV at +2, +0.04 eV at +1, +0.03 eV at 0, +0.01 eV at −1 and 0.00 eV at −2. The results include those changes, while the structures and the relaxation that follows a capture are the first cell's. Any other charge takes the change of the nearest one that was repeated. Counting from the valence-band top, the first cell alone gave (+2/+1) at 0.51 eV; (+1/0) at 1.13 eV; (0/−1) at 2.45 eV.", "At a charge of 0, with four unpaired electrons and 79% of the atoms' spin on one Co, it has 4 N at 1.95 Å, where Ga had 4 N at 1.94 Å. At a charge of −1, with three unpaired electrons and 90% of the atoms' spin on one Co, it has 4 N at 2.01 Å, where Ga had 4 N at 1.94 Å. At a charge of +1, with five unpaired electrons and 69% of the atoms' spin on one Co, it has 4 N at 1.90 Å, where Ga had 4 N at 1.94 Å. At a charge of +2, it has 4 N at 1.81 Å, where Ga had 4 N at 1.94 Å.", "These energies put the crystal 2 meV per atom above its competing phases of other formulas, which is within the functional's error, so it is taken as level with them, which narrows the chemical potentials' range or fixes them.", "At a charge of 0 the defect can capture an electron from the conduction-band bottom, which frees 2.80 eV. The atoms then move, by 0.7 amu^½ Å in mass-weighted distance, and give 0.57 eV to phonons, so the emission peaks at 2.22 eV. Of that relaxation, 0.23 eV is the correction for the cell's size, mostly for the ions' polarisation beyond it. The motion and its forces are only those within the cell. By the forces that set off that motion, the phonons' mean energy is 88 meV, and so the Huang–Rhys factor is 6.5. That makes the band 0.53 eV wide at half its height in the cold, and 0.55 eV at 300 K. The two states' parabolas cross 2.2 eV up, which is the classical barrier to capture without light. Any error in HSE06's gap passes into these energies. Stiff modes rule the phonons' mean energy, so the Huang–Rhys factor is a lower bound. This isn't the light of a transition within Co's own d or f shells, which wasn't calculated. In our tests of an earlier version of this method in GaN, emission peaks were 0.15 to 0.9 eV too low, or 4 to 26% of its gap.", "Where Co has a partly filled d or f shell, its levels are less sure, since r²SCAN misplaces such a shell. The spin isn't settled, since in the first supercell, with one unpaired electron the charge of +1 lies only about 0.11 eV higher than with five.", "With the Fermi level at the valence-band top, the formation energy is 16.76 eV at a charge of −3 and 23.67 eV at −4. By these runs those charges are never stable, and in a larger cell the defect may not keep them.", "N₂ is taken as no richer than at 1000 K and 1 bar, and all else is at 0 K. With the Fermi level less than 0.20 eV below the conduction-band bottom its energy is below zero, so it would form until it had pushed the Fermi level back.", "The level (+2/+1) lies inside r²SCAN's own valence band, and would leave the gap if it moved with that edge to HSE06's. HSE06 often makes so wide a gap too narrow, by a few tenths of an eV or, in the widest, by over 2 eV, so levels may lie further from one edge or both than is given, and one just inside the true gap may be missed. The edges' error also passes into the formation energies of charged states, and of those with a shallow or localised carrier.", "The chemical potentials rest on energies at 0 K in r²SCAN, by our DFT code, of the elements, the host and any competing phases, each relaxed within its symmetry and searched for lower magnetic states in small cells. Those phases were picked from lists of known and predicted crystals by earlier calculations and learned potentials' estimates, so one may have been missed. Unmeasured cells that seem to be only the host with a little of the guest weren't counted."], "on HSE06": ["Our DFT code then relaxed the perfect cell and nine of the defect's structures in HSE06, on the same lattice. The perfect cell's atoms moved by up to 0.01 Å, which gained 0.01 eV, and the defect's structures were given the same moves beforehand. The valence-band top and the gap of 5.23 eV are HSE06's by our DFT code for the crystal's own cell, whose atoms were relaxed likewise, but on a k-mesh and with its symmetry kept. That hardly changed the gap.", "At each structure's end our DFT code searched for a lower electronic state, with the net spin free. The atoms were held in that search, so it can miss a state that is lower only once they have moved. For the states that count it found none more than 0.03 eV lower.", "With r²SCAN, VASP also relaxed the states that are stable or nearly so in a larger supercell, of 128 atoms whose images lie 11.8 Å apart, and corrected them likewise. That changed their energies by +0.08 eV at +2, +0.04 eV at +1, +0.03 eV at 0, +0.01 eV at −1 and 0.00 eV at −2. HSE06 wasn't run in that cell, and its energies at those charges are given the same changes. Any other charge takes the change of the nearest one that was repeated.", "As the Fermi level rises through the gap, the defect's charge goes from +1 to 0, then −1. (+1/0) lies 0.50 eV above the valence-band top and 4.73 eV below the conduction-band bottom. (0/−1) lies 2.04 eV above the valence-band top and 3.19 eV below the conduction-band bottom.", "Counting from the valence-band top, the study from r²SCAN's energies, in the same gap, has (+2/+1) at 0.47 eV; (+1/0) at 1.12 eV; (0/−1) at 2.43 eV.", "At a charge of 0, with four unpaired electrons and 75% of the atoms' spin on one Co, it has 4 N at 1.93 to 1.96 Å, where Ga had 4 N at 1.93 Å. At a charge of +1, with five unpaired electrons and 64% of the atoms' spin on one Co, it has 4 N at 1.89 Å, where Ga had 4 N at 1.93 Å. At a charge of −1, with three unpaired electrons and 86% of the atoms' spin on one Co, it has 4 N at 2.02 Å, where Ga had 4 N at 1.93 Å.", "The defect's own relaxation in HSE06 gained 0.02 eV at +2, 0.01 eV at +1, 0.01 eV at 0, 0.01 eV at −1, 0.02 eV at −2, 0.02 eV at −3 and 0.03 eV at −4.", "At a charge of 0 the defect can capture an electron from the conduction-band bottom, which frees 3.19 eV. The atoms then move, by 0.7 amu^½ Å in mass-weighted distance, and give 0.64 eV to phonons, so the emission peaks at 2.55 eV. Of that relaxation, 0.25 eV is the correction for the cell's size, mostly for the ions' polarisation beyond it. The motion and its forces are only those within the cell. By the forces that set off that motion, the phonons' mean energy is 90 meV, and so the Huang–Rhys factor is 7.1. That makes the band 0.56 eV wide at half its height in the cold, and 0.58 eV at 300 K. The two states' parabolas cross 2.5 eV up, which is the classical barrier to capture without light. Any error in HSE06's gap passes into these energies. Stiff modes rule the phonons' mean energy, so the Huang–Rhys factor is a lower bound. This isn't the light of a transition within Co's own d or f shells, which wasn't calculated. This hybrid's light, as it's calculated here, wasn't checked against measurement.", "Where Co has a partly filled d or f shell, its levels are less sure, since its starting structures and spins come from semilocal functionals, and a hybrid too can misplace such a shell.", "HSE06 often makes so wide a gap too narrow, by a few tenths of an eV or, in the widest, by over 2 eV, so levels may lie further from one edge or both than is given, and one just inside the true gap may be missed.", "The search can miss holes that are trapped on separate anions, and the hybrid was given a further start for them only where its notes say so, on one choice of atoms. So a state with several holes may lie lower than any here, by some tenths of an eV or more, which would move or add levels on the valence band's side."], "on DD-RSH-CAM": ["Our DFT code then relaxed the perfect cell and ten of the defect's structures in DD-RSH-CAM, on the same lattice. The perfect cell's atoms moved by up to 0.01 Å, which gained 0.00 eV, and the defect's structures were given the same moves beforehand. The valence-band top and the gap of 5.99 eV are DD-RSH-CAM's by our DFT code for the crystal's own cell, whose atoms were relaxed likewise, but on a k-mesh and with its symmetry kept. That hardly changed the gap. DD-RSH-CAM's share of exact exchange falls from 100% at short range to 23% at long range, which is the inverse of the crystal's electronic permittivity, and is half way between at 0.3 Å.", "At each structure's end our DFT code searched for a lower electronic state, with the net spin free. The atoms were held in that search, so it can miss a state that is lower only once they have moved. At a charge of +2 the state that counts is that search's, with opposed moments and no net spin, and lies 1.47 eV below the state with no net spin from which the search began, which is part of its gain on relaxing. At a charge of −4 the state that counts is that search's, with opposed moments and no net spin, and lies 1.02 eV below the state with no net spin from which the search began, which is part of its gain on relaxing.", "At a charge of +2 the defect was also relaxed from the structure and spin that it has in HSE06, which gave the state that counts, whose gain on relaxing is from there.", "With r²SCAN, VASP also relaxed the states that are stable or nearly so in a larger supercell, of 128 atoms whose images lie 11.8 Å apart, and corrected them likewise. That changed their energies by +0.08 eV at +2, +0.04 eV at +1, +0.03 eV at 0, +0.01 eV at −1 and 0.00 eV at −2. DD-RSH-CAM wasn't run in that cell, and its energies at those charges are given the same changes. Any other charge takes the change of the nearest one that was repeated.", "As the Fermi level rises through the gap, the defect's charge goes from +1 to 0, then −1. (+1/0) lies 0.46 eV above the valence-band top and 5.52 eV below the conduction-band bottom. (0/−1) lies 2.45 eV above the valence-band top and 3.54 eV below the conduction-band bottom.", "Counting from the valence-band top, the study from r²SCAN's energies, in HSE06's gap of 5.2 eV, has (+2/+1) at 0.47 eV; (+1/0) at 1.12 eV; (0/−1) at 2.43 eV. That puts (+2/+1) 4.76 eV, (+1/0) 4.11 eV and (0/−1) 2.80 eV below HSE06's conduction-band bottom.", "At a charge of 0, with four unpaired electrons and 82% of the atoms' spin on one Co, it has 4 N at 1.93 to 1.97 Å, where Ga had 4 N at 1.94 Å. At a charge of +1, with five unpaired electrons and 68% of the atoms' spin on one Co, it has 4 N at 1.88 to 1.91 Å, where Ga had 4 N at 1.94 Å. At a charge of −1, with three unpaired electrons and 92% of the atoms' spin on one Co, it has 4 N at 2.04 Å, where Ga had 4 N at 1.94 Å.", "The defect's own relaxation in DD-RSH-CAM gained 1.50 eV at +2, 0.01 eV at +1, 0.02 eV at 0, 0.03 eV at −1, 0.04 eV at −2, 0.28 eV at −3 and 1.13 eV at −4.", "At a charge of 0 the defect can capture an electron from the conduction-band bottom, which frees 3.54 eV. The atoms then move, by 0.8 amu^½ Å in mass-weighted distance, and give 0.75 eV to phonons, so the emission peaks at 2.79 eV. Of that relaxation, 0.26 eV is the correction for the cell's size, mostly for the ions' polarisation beyond it. The motion and its forces are only those within the cell. By the forces that set off that motion, the phonons' mean energy is 90 meV, and so the Huang–Rhys factor is 8.3. That makes the band 0.61 eV wide at half its height in the cold, and 0.63 eV at 300 K. The two states' parabolas cross 2.6 eV up, which is the classical barrier to capture without light. Any error in DD-RSH-CAM's gap passes into these energies. Stiff modes rule the phonons' mean energy, so the Huang–Rhys factor is a lower bound. This isn't the light of a transition within Co's own d or f shells, which wasn't calculated. This hybrid's light, as it's calculated here, wasn't checked against measurement.", "Where Co has a partly filled d or f shell, its levels are less sure, since its starting structures and spins come from semilocal functionals, and a hybrid too can misplace such a shell.", "The search can miss holes that are trapped on separate anions, and the hybrid was given a further start for them only where its notes say so, on one choice of atoms. So a state with several holes may lie lower than any here, by some tenths of an eV or more, which would move or add levels on the valence band's side."]}, "run_times": ["HSE06 single point, with a search for lower states, in our DFT code, 2 runs (64 atoms): 99 to 143 s each on 8 vCPUs (AMD EPYC).", "HSE06 relaxation, with a search for lower states, in our DFT code, 10 runs (64 atoms): 53 to 1,796 s each on 8 vCPUs (AMD EPYC, Intel Xeon).", "HSE06 band edges of the host in our DFT code (16 atoms): 16 s on 16 vCPUs (AMD EPYC).", "HSE06 relaxation of the host's own cell in our DFT code (16 atoms): 155 s on 8 vCPUs (Intel Xeon).", "HSE06 band edges of the host in our DFT code (16 atoms): 84 s on 8 vCPUs (Intel Xeon).", "DD-RSH-CAM single point, with a search for lower states, in our DFT code, 2 runs (64 atoms): 124 to 394 s each on 8 vCPUs (AMD EPYC, Intel Xeon).", "DD-RSH-CAM relaxation, with a search for lower states, in our DFT code, 11 runs (64 atoms): 70 to 7,794 s each on 8 vCPUs (AMD EPYC, Intel Xeon).", "DD-RSH-CAM band edges of the host in our DFT code (16 atoms): 28 s on 16 vCPUs (AMD EPYC).", "DD-RSH-CAM relaxation of the host's own cell in our DFT code (16 atoms): 94 s on 8 vCPUs (AMD EPYC).", "DD-RSH-CAM band edges of the host in our DFT code (16 atoms): 79 s on 8 vCPUs (AMD EPYC).", "HSE06 single point of a reference in our DFT code, 2 runs (2 to 4 atoms): 38 to 349 s each on 8 vCPUs (AMD EPYC).", "r²SCAN single point, with a search for lower states, in our DFT code, 5 runs (64 atoms): 20 to 122 s each on 8 vCPUs (AMD EPYC, Intel Xeon).", "r²SCAN single point of a reference in our DFT code, 2 runs (2 to 4 atoms): 4 to 28 s each on 8 vCPUs (AMD EPYC)."]}